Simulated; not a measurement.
{"formula": "SrAg2GeTe4", "space_group": "I222", "property": "optical response and colour of a metal", "method": {"name": "r²SCAN+rVV10", "program": "dft", "known_error": "In our tests on 21 metals, its reflectance near 633 nm missed the measured one by 4 percentage points in the median, but by 19 to 28 in copper, TiN and AuAl₂, and in an earlier test by 38 in VN."}, "notes": ["The spectrum is that of independent particles, without local fields or spin–orbit coupling. The free electrons' damping isn't calculated, but taken as 0.1 eV. The transitions between bands are smeared by 0.1 eV, and their lifetimes, which would smooth peaks and dips, are left out.", "A reflectance is a flat surface's at normal incidence, and the colour is that of its mirror reflection in daylight. They and ε are means over polarisations. The film is free-standing and has that mean ε, and the sunlight is AM1.5G. The sphere is far smaller than the wavelength, and a value for a range is a mean over photon energy. The dip is the lowest clear local minimum from 390 to 750 nm, and its place is only rough.", "r²SCAN+rVV10 puts the filled d bands of Ag too high, so any transitions from them begin too low, in a true metal by some tenths of an eV.", "The remaining notes are on the crystal's structure and ground state.", "r²SCAN+rVV10 puts Cu's and Ag's filled d levels too high, so such a compound's gap is typically 0.6 to 1.1 eV too narrow, and can close."], "caution": "Some of these results are doubtful; see the notes after them.", "values": {"unscreened_plasma_energy_of_free_electrons_eV": null, "polarisation_of_plasmon_and_onset": "none, as they are those of the mean ε", "lowest_plasmon_eV": null, "interband_onset_eV": null, "reflectance_percent": {"450 nm": 34, "550 nm": 38, "633 nm": 34, "650 nm": 34}, "permittivity_at_633_nm": {"ε1": 13, "ε2": 4.7}, "dip_in_reflectance": {"wavelength_nm": 410, "reflectance_percent": 32}, "interband_ε2": {"0.5 eV": 2.8, "0.75 eV": 1.4, "1 eV": 1.3, "1.25 eV": 1.7, "1.5 eV": 2.2, "2 eV": 5.2, "3 eV": 7.7, "5 eV": 10}, "colour_CIELAB": {"L*": 68, "a*": -6, "b*": 4, "C*": 7}, "sunlight_absorbed_by_an_opaque_piece_percent": 68, "daylight_through_a_10_nm_film_percent": 40, "width_of_hyperbolic_range_eV": 0.0, "absorption_of_a_small_sphere_in_water_um2_per_um3": {"400 to 700 nm": 8.6, "700 to 1350 nm": 1.4}, "mean_interband_ε2_from_800_to_2500_nm": 1.7}, "structure": {"cell": {"a": 7.548, "b": 7.662, "c": 8.424}, "sites": [["Ag", "4i", 0, 0, 0.3252], ["Sr", "2b", 0.5, 0, 0], ["Ge", "2d", 0, 0.5, 0], ["Te", "8k", 0.1995, 0.2999, 0.8268]], "relaxed_in": "r²SCAN+rVV10", "starting_structure": "a calculated one, made by putting other elements into a structure from the Materials Project or the Crystallography Open Database and relaxing it with the learned potential PET-OMat"}, "ground_state": {"method": "r²SCAN+rVV10", "program": "dft", "energy_above_hull_meV_per_atom": 27, "magnetic_order": "none"}, "notes_on_the_results": {"notes": ["In this method it is a semimetal, whose few free carriers depend on how the Fermi level is smeared. Their plasma energy comes out about 0.9 eV (1.1 along a, 0.9 along b and 0.7 along c), which is too rough to count as a value, and the plasmon gets none either.", "Up to 8 eV, the mean ε₂ of the transitions between bands has local peaks of 12 at 2.5 eV and 12 at 4.4 eV. It is already over 1 at 0.3 eV, the lowest energy that is looked at, so no onset is given.", "At 633 nm, depending on the polarisation, it reflects 34% along a, 36% along b and 33% along c, a contrast of 3 points.", "The absorption of a small sphere of it in water has no strong, clear peak between 0.5 and 5 eV, but rises to 46 μm² per μm³ by 5 eV. The sphere's plasmon needs ε₁ near −3.5 and a small ε₂.", "From 4.68 eV to 5.83 eV, ε₁ is negative for one polarisation and positive for another. But to count as hyperbolic it has to be larger in size than ε₂ in both, and no such range is 0.05 eV wide. Within that stretch it comes nearest at 5.01 eV, where ε is −2.2 + 11i along a, −2.1 + 10i along b and 2.3 + 11i along c."]}, "run_times": {"this_property": ["r²SCAN+rVV10 single point with independent-particle optics (8 atoms, 256 k-points, 71 empty bands): 29 min on 16 vCPUs (AMD EPYC)."]}}